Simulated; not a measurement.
{"formula": "CeBr2Cl2", "space_group": "P2/c", "property": "electric field gradients and quadrupole couplings", "method": {"name": "r²SCAN+rVV10", "program": "dft", "known_error": "In our tests on 74 crystals, 83 quadrupole couplings of various elements lay typically 10% from the measured ones, and within 25% four times in five, though small ones can be far off."}, "notes": ["The gradients are for atoms at rest. Vzz is the tensor's principal value of largest size. A coupling is the size of eQVzz/h, for the isotope's tabulated quadrupole moment Q (Stone, IAEA, INDC(NDS)-0833, 2021).", "Spin–orbit coupling is left out, which can move the gradients at and beside Ce. In our tests it moved some heavy elements' by next to nothing, and Bi's in Bi₂Se₃ by over half.", "The remaining notes are on the crystal's structure and ground state.", "The gap of a halide in r²SCAN+rVV10 is typically 25 to 35% too narrow, by our tests."], "caution": "Some of these results are doubtful; see the notes after them.", "values": {"sites": {"Ce": {"Vzz_1e21_V_per_m2": -5.41, "asymmetry": 0.91}, "Br": {"Vzz_1e21_V_per_m2": 5.32, "asymmetry": 0.42, "isotope": "79Br", "quadrupole_coupling_size_MHz": 39.7, "highest_NQR_line_MHz": 20.4}, "Cl": {"Vzz_1e21_V_per_m2": -4.6, "asymmetry": 0.49, "Vzz_axis": "at 90° to its shortest bond (to Ce)", "isotope": "35Cl", "quadrupole_coupling_size_MHz": 9.09, "highest_NQR_line_MHz": 4.73}}}, "structure": {"cell": {"a": 6.612, "b": 7.768, "c": 6.816, "beta": 109.66}, "sites": [["Ce", "2e", 0, 0.1583, 0.25], ["Br", "4g", 0.2658, 0.3811, 0.5024], ["Cl", "4g", 0.2328, 0.1048, 0.9965]], "relaxed_in": "r²SCAN+rVV10", "starting_structure": "a calculated one, made by putting other elements into a structure from the Materials Project or the Crystallography Open Database and relaxing it with the learned potential PET-OMat"}, "ground_state": {"method": "r²SCAN+rVV10", "program": "dft", "energy_above_hull_meV_per_atom": 92, "magnetic_order": "none"}, "notes_on_the_results": {"notes": ["By Löwdin's projections, Cl's p orbital along the axis of Vzz holds 1.84 electrons, and the two across it 1.74 each on average. These counts move charge from anions to cations, so they compare only between sites with like neighbours, and to about 0.03 electron. In our tests an imbalance of under 0.2 electron followed the gradient poorly.", "Where the asymmetry is near 1, Vzz's sign and axis say little."]}, "run_times": {"this_property": ["r²SCAN+rVV10 single point with electric field gradients (10 atoms, 120 k-points): 49 s on 16 vCPUs (Intel Xeon).", "r²SCAN+rVV10 single point (10 atoms, 120 k-points): 43 s on 16 vCPUs (Intel Xeon).", "Together these used 25 vCPU-minutes."]}}